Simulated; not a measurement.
{"subject": "A step of wet etching: the Ge–H bond of GeH(SiH₃)(OH)–H, attacked in water by F⁻, with 3 further water molecules", "context": "The cluster is a free molecule that stands for one site of SiGe, with no lattice to hold it. The etchant is met in ammonium fluoride and buffered HF. Clusters and etchants are crossed systematically, so this needn't be a workable etch, and one step's rate isn't a film's etch rate.", "cluster_smiles": "[OH][GeH:1]([SiH3])[H:2]", "etchant_smiles": "[F-:3]", "numbered_atoms": "1 is the centre, 2 leaves it, and 3 or an atom like it attacks. Protons on N, O, S and halogens are free to move, so the names are of the starting forms.", "total_charge": -1, "method": {"search": "A learned potential (OrbMol-v2), with a correction for the solvent that we fitted to DFT, searched at random for the complexes, intermediates and saddles, with protons passing directly or by way of the other molecules. It kept only paths on which the named etchant breaks the named bond, though a water may bind the centre too, and which leave the cluster's other bonds whole. So an attack by another of the molecules, on another bond or on a capping group may be faster. Most of that search ran on a quicker network that we taught to copy the potential, which then refined the lowest. All structures are closed shells, so no path by way of radicals, or of the solid's own electrons and holes, was searched.", "structures_and_vibrations": "B3LYP-D4 in PySCF, in a C-PCM continuum of water with SMD's radii (but at least 2 Å for metals), then converged the lowest candidates, followed each saddle downhill to both its ends by relaxations in short steps, and gave the vibrations, by differences of its forces. Its basis is def2-SVP on H to F, and def2-TZVP on heavier atoms without the main groups' f functions, with diffuse functions on N, chalcogens and halogens. Every structure, vibration and energy here is from DFT or beyond. ", "energies": "Final energies are single points by PySCF, in the def2-TZVPD basis with density fitting, in SMD's continuum of water at 25 °C, with SMD18's radii for Br and I and at least 2 Å for each metal. Elements past Kr have def2's scalar-relativistic core potentials, and there is no other relativity, no spin–orbit coupling and no counterpoise correction. The second continuum is C-PCM, with 1.2 times the van der Waals radii (1.32 Å for H, and at least 2.4 Å for metals) and no surface tensions. The values in a vacuum are on the same structures. There most ions with two or more negative charges don't bind their last electrons, which only the basis holds in. CCSD(T) is a composite estimate of its basis limit in a vacuum, with ωB97M-V's solvation energy added: Hartree–Fock in quadruple zeta, MP2's correlation extrapolated from triple and quadruple zeta (both by PySCF), and Psi4's DLPNO-CCSD(T) less its local MP2 in triple zeta, with its normal cut-offs, but for a tight one on pairs and looser ones on triples. The bases are jun-cc-pV(n+d)Z for H, B to F and Al to Cl, cc-pwCVnZ for the d block, and aug-cc-pwCVnZ less its highest diffuse shell for the heavier p block, with core potentials from Cu on. The d block's outer cores and the heavier p block's d shells are correlated, and other cores are frozen. On 14 small reactions of ours, the local approximation was 0.014 eV (0.6% of their mean size) from canonical CCSD(T) on average, and at most 0.04 eV (3%), and bound every complex a little too weakly.", "charges_and_bond_orders": "Charges, Wiberg's bond orders (both in intrinsic atomic orbitals) and frontier levels are ωB97M-V's in SMD. Atoms are numbered by their lines in that point's own structure, and angles are in degrees.", "free_energies": "A free energy adds to each method's energy the zero-point and thermal terms of a rigid rotor and harmonic oscillator, with Grimme's free-rotor entropy for soft modes, at 1 mol/L. Each state is the lowest arrangement that was found for it, with no symmetry number or entropy of conformers, so values are for one bond. Changes of conformer and of hydrogen bonds, the moves of protons away from an intermediate's centre or within the reactants' and products' complexes, and a metal's uptake of water are all taken to be fast.", "barriers_and_rates": "The barrier is the largest rise in free energy along the path, from the separate reactants, their complex, or any intermediate that is reached before that rise's top. B3LYP-D4, with estimated thermal terms, judges which minima off the path are so reached. But where such a minimum seemed deep enough to raise the barrier, and its way in lay within about 30 kJ/mol of that top, ωB97M-V at 25 °C settles it for all methods. Every method's barrier is along the path that is lowest by ωB97M-V, which needn't be its own lowest. Rates are Eyring's, with no tunnelling or recrossing. The continuum is that of pure water at 25 °C at every temperature, which is a rough stand-in for a hot or concentrated bath, and its own entropy is counted in the energy. Bringing molecules together costs a gas's entropy here, so a barrier from the separate reactants probably grows too fast with temperature, by roughly 15 kJ/mol in 100 K, and these rates give no reliable activation energy."}, "known_errors": "These calculations missed their check against measurements, in every method. On 31 measured rates of molecules in water, ωB97M-V's barriers are 13 kJ/mol (17%) off on average, which is over a hundredfold in rate. It orders 49 of 53 clearly different pairs of molecules' rates rightly, but its differences are about as far off as the measured ones are large. Against 19 etch rates of Si, Ge and their compounds, each taken as one site's barrier, it's 27 kJ/mol (30%) off, and orders only 16 of 21 clear pairs rightly, so it doesn't predict selectivities. Its 22 activation energies are 30 kJ/mol (51%) too low on average. No molecule tested an oxidation, fluoride's attack on Si, or any bond of Si or Ge but Si–O, and nothing tested HfO₂, ZrO₂, a low-k film or any III–V compound but AlN. For bonds of Ge, ωB97M-V rightly makes SiGe slower than Si in TMAH, but with a barrier 40 kJ/mol (46%) too high. That of Ge in H₂O₂ is 57 (83%) too high, which wrongly makes it slower than Si there, though it really etches far faster. In our own tests, three new searches in place of the one, with an earlier and less thorough way of following them up, moved 102 barriers by 4 kJ/mol (6%) on average, 13 of them by over 10, and by at most 26. Converging and vibrating the structures again in a triple-zeta basis on every atom moved 21 smaller cases' barriers by 1.2 kJ/mol (1.4%) on average, and by at most 4. The forces leave out the grid's response. Adding it, on a finer grid, moved 34 structures' free energies by 0.3 kJ/mol on average (0.4% of a typical barrier), and by at most 3.", "separate_reactants": {"about": "The zero of every level is the cluster alone at 1 mol/L, and the etchant together with its waters at 1 mol/L, each in the continuum.", "cluster": {"centre": "Ge2", "centre's_charge": 0.67, "centre's_neighbours": [{"atoms": "Ge2–H5", "group": "H, which leaves", "length_ang": 1.544, "bond_order": 0.93, "charge": -0.11}, {"atoms": "Ge2–O1", "group": "OH", "length_ang": 1.836, "bond_order": 0.74, "charge": -0.9, "hydrogen_bonds_accepted": 0, "angle_from_the_leaving_atom": 107}, {"atoms": "Ge2–Si3", "group": "SiH₃", "length_ang": 2.39, "bond_order": 0.98, "charge": 0.43, "angle_from_the_leaving_atom": 114}, {"atoms": "Ge2–H6", "group": "H", "length_ang": 1.544, "bond_order": 0.93, "charge": -0.11, "angle_from_the_leaving_atom": 109}], "highest_filled_eV": -10.157, "lowest_empty_eV": 1.017}, "etchant_with_its_waters": {"molecules": "F⁻ + 3 H₂O", "highest_filled_eV": -11.043, "imaginary_modes_counted_as_real_per_cm": ["44i"]}}, "mechanism": "associative: the centre takes a new group, and the bond breaks afterwards", "lowest_path_found": [{"point": "the reactants' complex", "molecules": "GeSiH₆O + F⁻ + 3 H₂O", "free_energy_at_25_C_kJ_per_mol": {"ωB97M-V": 27.0, "PBE0-D3(BJ)": 23.6, "r²SCAN-D4": 20.0, "LC-ωPBE-D3(BJ)": 29.0, "CCSD(T)": 29.5, "ωB97M-V in C-PCM": 25.6}, "energy_without_thermal_terms_by_ωB97M-V_kJ_per_mol": -39.5, "centre": "Ge2", "centre's_charge": 0.66, "centre's_neighbours": [{"atoms": "Ge2–H4", "group": "H, which leaves", "length_ang": 1.545, "bond_order": 0.93, "charge": -0.11}, {"atoms": "Ge2–O1", "group": "OH", "length_ang": 1.825, "bond_order": 0.75, "charge": -0.89, "hydrogen_bonds_accepted": 1, "angle_from_the_leaving_atom": 108}, {"atoms": "Ge2–Si3", "group": "SiH₃", "length_ang": 2.398, "bond_order": 0.97, "charge": 0.39, "angle_from_the_leaving_atom": 113}, {"atoms": "Ge2–H10", "group": "H", "length_ang": 1.541, "bond_order": 0.95, "charge": -0.1, "angle_from_the_leaving_atom": 110}]}, {"point": "held point 1", "what": "No lower saddle was found for this part, in which Ge2–F5 forms. In its place this is the structure relaxed with Ge2–F5 held apart, from which DFT falls to the bonded side when it's let go.", "force_left_on_that_bond_eV_per_ang": 0.14, "free_energy_at_25_C_kJ_per_mol": {"ωB97M-V": 64.7, "PBE0-D3(BJ)": 66.7, "r²SCAN-D4": 63.5, "LC-ωPBE-D3(BJ)": 67.6, "CCSD(T)": 70.8, "ωB97M-V in C-PCM": 59.2}, "energy_without_thermal_terms_by_ωB97M-V_kJ_per_mol": -1.7, "centre": "Ge2", "centre's_charge": 0.64, "centre's_neighbours": [{"atoms": "Ge2–H4", "group": "H, which leaves", "length_ang": 1.539, "bond_order": 0.94, "charge": -0.1}, {"atoms": "Ge2–O1", "group": "OH", "length_ang": 1.855, "bond_order": 0.7, "charge": -0.86, "hydrogen_bonds_accepted": 1, "angle_from_the_leaving_atom": 106}, {"atoms": "Ge2–Si3", "group": "SiH₃", "length_ang": 2.389, "bond_order": 0.98, "charge": 0.44, "angle_from_the_leaving_atom": 117}, {"atoms": "Ge2–F5", "group": "F", "length_ang": 3.365, "bond_order": 0, "charge": -0.81, "hydrogen_bonds_accepted": 1, "angle_from_the_leaving_atom": 71}, {"atoms": "Ge2–H10", "group": "H", "length_ang": 1.544, "bond_order": 0.94, "charge": -0.1, "angle_from_the_leaving_atom": 110}]}, {"point": "intermediate 1", "what": "an adduct", "molecules": "GeSiH₆OF⁻ + 3 H₂O", "free_energy_at_25_C_kJ_per_mol": {"ωB97M-V": 43.4, "PBE0-D3(BJ)": 47.6, "r²SCAN-D4": 40.0, "LC-ωPBE-D3(BJ)": 50.3, "CCSD(T)": 55.2, "ωB97M-V in C-PCM": 35.5}, "energy_without_thermal_terms_by_ωB97M-V_kJ_per_mol": -26.8, "centre": "Ge2", "centre's_charge": 0.67, "centre's_neighbours": [{"atoms": "Ge2–H4", "group": "H, which leaves", "length_ang": 1.534, "bond_order": 0.94, "charge": -0.11}, {"atoms": "Ge2–O1", "group": "OH", "length_ang": 1.95, "bond_order": 0.54, "charge": -0.91, "hydrogen_bonds_accepted": 1, "angle_from_the_leaving_atom": 92}, {"atoms": "Ge2–Si3", "group": "SiH₃", "length_ang": 2.384, "bond_order": 0.97, "charge": 0.4, "angle_from_the_leaving_atom": 122}, {"atoms": "Ge2–F5", "group": "F", "length_ang": 2.197, "bond_order": 0.24, "charge": -0.71, "hydrogen_bonds_accepted": 1, "angle_from_the_leaving_atom": 84}, {"atoms": "Ge2–H10", "group": "H", "length_ang": 1.54, "bond_order": 0.93, "charge": -0.11, "angle_from_the_leaving_atom": 116}]}, {"point": "held point 2", "what": "No lower saddle was found for this part, in which Ge2–H4 breaks. In its place this is the structure relaxed with Ge2–H4 held apart, from which DFT falls to the bonded side when it's let go.", "force_left_on_that_bond_eV_per_ang": 0.01, "free_energy_at_25_C_kJ_per_mol": {"ωB97M-V": 148.7, "PBE0-D3(BJ)": 145.5, "r²SCAN-D4": 136.5, "LC-ωPBE-D3(BJ)": 158.9, "CCSD(T)": 165.1, "ωB97M-V in C-PCM": 140.7}, "energy_without_thermal_terms_by_ωB97M-V_kJ_per_mol": 91.9, "centre": "Ge2", "centre's_charge": 1.06, "centre's_neighbours": [{"atoms": "Ge2–H4", "group": "H, which leaves", "length_ang": 3.51, "bond_order": 0, "charge": -0.58}, {"atoms": "Ge2–O1", "group": "OH", "length_ang": 1.797, "bond_order": 0.79, "charge": -0.86, "hydrogen_bonds_accepted": 1, "angle_from_the_leaving_atom": 74}, {"atoms": "Ge2–Si3", "group": "SiH₃", "length_ang": 2.402, "bond_order": 0.94, "charge": 0.42, "angle_from_the_leaving_atom": 63}, {"atoms": "Ge2–F5", "group": "F", "length_ang": 1.814, "bond_order": 0.57, "charge": -0.61, "hydrogen_bonds_accepted": 0, "angle_from_the_leaving_atom": 159}, {"atoms": "Ge2–H10", "group": "H", "length_ang": 1.537, "bond_order": 0.91, "charge": -0.1, "angle_from_the_leaving_atom": 99}]}, {"point": "intermediate 2", "what": "an intermediate with the bond broken and a new group on the centre", "molecules": "GeSiH₅OF + H⁻ + 3 H₂O", "free_energy_at_25_C_kJ_per_mol": {"ωB97M-V": 141.8, "PBE0-D3(BJ)": 136.0, "r²SCAN-D4": 127.5, "LC-ωPBE-D3(BJ)": 150.3, "CCSD(T)": 153.4, "ωB97M-V in C-PCM": 139.8}, "energy_without_thermal_terms_by_ωB97M-V_kJ_per_mol": 86.5, "centre": "Ge2", "centre's_charge": 1.05, "centre's_neighbours": [{"atoms": "Ge2–H4", "group": "H, which leaves", "length_ang": 3.493, "bond_order": 0, "charge": -0.52}, {"atoms": "Ge2–O1", "group": "OH", "length_ang": 1.78, "bond_order": 0.85, "charge": -0.9, "hydrogen_bonds_accepted": 0, "angle_from_the_leaving_atom": 39}, {"atoms": "Ge2–Si3", "group": "SiH₃", "length_ang": 2.402, "bond_order": 0.94, "charge": 0.41, "angle_from_the_leaving_atom": 80}, {"atoms": "Ge2–F5", "group": "F", "length_ang": 1.831, "bond_order": 0.54, "charge": -0.59, "hydrogen_bonds_accepted": 1, "angle_from_the_leaving_atom": 101}, {"atoms": "Ge2–H10", "group": "H", "length_ang": 1.536, "bond_order": 0.92, "charge": -0.09, "angle_from_the_leaving_atom": 143}]}, {"point": "saddle 1", "what": "Between the two ends of its descents, H9 moves from O1 to H4.", "unstable_mode_per_cm": "1254i", "that_mode_mostly_changes": ["H4–H9", "O1–H9"], "free_energy_at_25_C_kJ_per_mol": {"ωB97M-V": 142.7, "PBE0-D3(BJ)": 134.3, "r²SCAN-D4": 121.7, "LC-ωPBE-D3(BJ)": 151.0, "CCSD(T)": 151.0, "ωB97M-V in C-PCM": 143.2}, "energy_without_thermal_terms_by_ωB97M-V_kJ_per_mol": 99.1, "centre": "Ge2", "centre's_charge": 1.03, "centre's_neighbours": [{"atoms": "Ge2–H4", "group": "H₂, which leaves", "length_ang": 3.418, "bond_order": 0, "charge": -0.39}, {"atoms": "Ge2–O1", "group": "OH", "length_ang": 1.754, "bond_order": 0.95, "charge": -0.98, "hydrogen_bonds_accepted": 0, "angle_from_the_leaving_atom": 36}, {"atoms": "Ge2–Si3", "group": "SiH₃", "length_ang": 2.403, "bond_order": 0.93, "charge": 0.39, "angle_from_the_leaving_atom": 83}, {"atoms": "Ge2–F5", "group": "F", "length_ang": 1.845, "bond_order": 0.52, "charge": -0.6, "hydrogen_bonds_accepted": 1, "angle_from_the_leaving_atom": 102}, {"atoms": "Ge2–H10", "group": "H", "length_ang": 1.542, "bond_order": 0.91, "charge": -0.11, "angle_from_the_leaving_atom": 143}], "other_changing_bonds": [{"atoms": "O1–H9", "length_ang": 1.211, "bond_order": 0.42}, {"atoms": "H4–H9", "length_ang": 1.035, "bond_order": 0.47}], "other_imaginary_modes_counted_as_real_per_cm": ["15i"]}, {"point": "the products' complex", "molecules": "GeSiH₆O₂F⁻ + H₂ + 2 H₂O", "free_energy_at_25_C_kJ_per_mol": {"ωB97M-V": 26.2, "PBE0-D3(BJ)": 38.0, "r²SCAN-D4": 20.5, "LC-ωPBE-D3(BJ)": 37.1, "CCSD(T)": 41.1, "ωB97M-V in C-PCM": 13.9}, "energy_without_thermal_terms_by_ωB97M-V_kJ_per_mol": -21.5, "centre": "Ge2", "centre's_charge": 1.04, "centre's_neighbours": [{"atoms": "Ge2–H4", "group": "H₂, which leaves", "length_ang": 3.753, "bond_order": 0, "charge": 0.0}, {"atoms": "Ge2–O1", "group": "OH", "length_ang": 1.938, "bond_order": 0.55, "charge": -0.9, "hydrogen_bonds_accepted": 1}, {"atoms": "Ge2–Si3", "group": "SiH₃", "length_ang": 2.387, "bond_order": 0.94, "charge": 0.38}, {"atoms": "Ge2–F5", "group": "F", "length_ang": 2.024, "bond_order": 0.34, "charge": -0.73, "hydrogen_bonds_accepted": 0}, {"atoms": "Ge2–O7", "group": "OH", "length_ang": 1.85, "bond_order": 0.67, "charge": -0.86, "hydrogen_bonds_accepted": 1}, {"atoms": "Ge2–H10", "group": "H", "length_ang": 1.542, "bond_order": 0.89, "charge": -0.14}]}], "barrier": {"at_25_C_kJ_per_mol": {"ωB97M-V": 148.7, "PBE0-D3(BJ)": 145.5, "r²SCAN-D4": 136.5, "LC-ωPBE-D3(BJ)": 158.9, "CCSD(T)": 165.1, "ωB97M-V in C-PCM": 143.2}, "range_over_the_methods_kJ_per_mol": 28.6, "that_range_as_percent_of_ωB97M-V's_barrier": 19, "by_ωB97M-V_it_runs": "from the separate reactants to held point 2", "its_parts_by_ωB97M-V_kJ_per_mol": {"energy_in_a_vacuum": 36.7, "the_continuum": 55.2, "zero_point_energy": -0.4, "thermal_enthalpy": -4.1, "minus_T_times_entropy": 61.3}, "the_same_rise_by_the_structures'_B3LYP-D4_kJ_per_mol": 160.8}, "rates": [{"celsius": 25, "barrier_by_ωB97M-V_kJ_per_mol": 148.7, "log10_of_the_rate_per_second_with_1_mol_per_L_of_etchant": {"ωB97M-V": -13.3, "PBE0-D3(BJ)": -12.7, "r²SCAN-D4": -11.1, "LC-ωPBE-D3(BJ)": -15.1, "CCSD(T)": -16.1, "ωB97M-V in C-PCM": -12.3}, "log10_of_the_dilute_rate_constant_from_the_separate_reactants_by_ωB97M-V_L_per_mol_s": -13.3}, {"celsius": 80, "barrier_by_ωB97M-V_kJ_per_mol": 159.7, "log10_of_the_rate_per_second_with_1_mol_per_L_of_etchant": {"ωB97M-V": -10.7, "PBE0-D3(BJ)": -10.3, "r²SCAN-D4": -8.9, "LC-ωPBE-D3(BJ)": -12.3, "CCSD(T)": -13.2, "ωB97M-V in C-PCM": -9.8}}], "another_path": {"mechanism": "associative: the centre takes a new group, and the bond breaks afterwards", "points": ["the reactants' complex", "held point 1", "intermediate 1", {"point": "saddle 2", "what": "Between the two ends of its descents, Ge2–H4 breaks, H14 moves from O1 to O6 and H16 moves from O6 to H4.", "unstable_mode_per_cm": "814i", "that_mode_mostly_changes": ["O6–H16", "H4–H16"], "free_energy_at_25_C_kJ_per_mol": {"ωB97M-V": 149.2, "PBE0-D3(BJ)": 139.8, "r²SCAN-D4": 124.1, "LC-ωPBE-D3(BJ)": 156.9, "CCSD(T)": 164.3, "ωB97M-V in C-PCM": 138.3}, "energy_without_thermal_terms_by_ωB97M-V_kJ_per_mol": 89.3, "centre": "Ge2", "centre's_charge": 0.98, "centre's_neighbours": [{"atoms": "Ge2–H4", "group": "H₂, which leaves", "length_ang": 2.121, "bond_order": 0.22, "charge": -0.28}, {"atoms": "Ge2–O1", "group": "OH", "length_ang": 1.817, "bond_order": 0.74, "charge": -0.88, "hydrogen_bonds_accepted": 1, "angle_from_the_leaving_atom": 87}, {"atoms": "Ge2–Si3", "group": "SiH₃", "length_ang": 2.387, "bond_order": 0.94, "charge": 0.41, "angle_from_the_leaving_atom": 79}, {"atoms": "Ge2–F5", "group": "F", "length_ang": 1.863, "bond_order": 0.49, "charge": -0.66, "hydrogen_bonds_accepted": 0, "angle_from_the_leaving_atom": 180}, {"atoms": "Ge2–H10", "group": "H", "length_ang": 1.538, "bond_order": 0.9, "charge": -0.11, "angle_from_the_leaving_atom": 83}], "other_changing_bonds": [{"atoms": "H4–H16", "length_ang": 0.96, "bond_order": 0.53}, {"atoms": "O6–H16", "length_ang": 1.317, "bond_order": 0.34}]}, "the products' complex"], "barrier_at_25_C_kJ_per_mol": {"ωB97M-V": 149.2, "PBE0-D3(BJ)": 139.8, "r²SCAN-D4": 124.1, "LC-ωPBE-D3(BJ)": 156.9, "CCSD(T)": 164.3, "ωB97M-V in C-PCM": 138.3}}, "net_reaction": {"about": "That bond's reaction with the neutral reagent, between separate molecules in the continuum with no explicit water, each at 1 mol/L but for water, which is pure. Against eight measured equilibria, ωB97M-V's net reactions are 28 kJ/mol (109%) too favourable for the four in which HF replaces a borate's OH, and 6 (47%) off on average for the rest. Against the NBS tables (Wagman et al., J. Phys. Chem. Ref. Data 11, Suppl. 2, 1982), ωB97M-V in SMD hydrates a lone HF 14 kJ/mol (43%) too weakly, and a water 4 kJ/mol (16%) too strongly, which by itself makes the side with HF too high.", "smiles": "F + [OH][GeH2][SiH3] >> [H][H] + [OH][GeH]([F])[SiH3]", "free_energy_at_25_C_kJ_per_mol": {"ωB97M-V": -51.6, "PBE0-D3(BJ)": -43.9, "r²SCAN-D4": -58.6, "LC-ωPBE-D3(BJ)": -46.9, "CCSD(T)": -44.7, "ωB97M-V in C-PCM": -53.5}, "energy_without_thermal_terms_by_ωB97M-V_kJ_per_mol": -46.9}, "other_saddles_or_held_points": {"about": "These are the structures' own B3LYP-D4 energies, with no thermal terms, above the reactants' complex. None is on the paths above.", "list": [{"between": ["the products' complex", "a side reaction's product"], "is_a_saddle": true, "energy_kJ_per_mol": 134.3, "changing_bonds_ang": ["Ge–H 2.16", "Ge–F 1.88", "H–H 0.93", "O–H 1.37"]}, {"between": ["the reactants' complex", "the products' complex"], "is_a_saddle": true, "energy_kJ_per_mol": 135.9, "changing_bonds_ang": ["Ge–H 2.16", "Ge–F 1.88", "H–H 0.93", "O–H 1.38"]}]}, "starts_in_the_search": 9807, "doubts": ["Some of these results are doubtful; see the notes after them."], "series": ["Ge(SiH₃)–H, with H or OH on the centre, in which what changes is the number of OH groups on the centre", "GeH(SiH₃)(OH)–H with each etchant"], "structures_ang": {"the separate cluster": ["O 0.934 -1.454 -1.025", "Ge 0.444 0.295 -0.756", "Si -0.856 0.219 1.249", "H 1.469 -1.551 -1.828", "H -0.347 0.748 -2.002", "H 1.740 1.126 -0.638", "H -2.026 -0.675 1.054", "H -1.332 1.587 1.578", "H -0.026 -0.295 2.367"], "the reactants' complex": ["O -0.173 -1.831 0.665", "Ge 1.466 -1.112 1.023", "Si 1.909 0.691 -0.496", "H 1.468 -0.658 2.499", "F -2.007 -0.026 0.895", "O -2.017 0.625 -1.607", "O -0.673 -1.814 -2.090", "O -0.881 1.912 2.208", "H -0.895 -1.147 0.794", "H 2.425 -2.303 0.837", "H 2.057 0.179 -1.882", "H 3.170 1.373 -0.100", "H 0.799 1.677 -0.461", "H -1.403 1.369 -1.698", "H -2.027 0.418 -0.627", "H -0.437 -1.950 -1.145", "H -1.142 -0.951 -2.066", "H -0.333 2.377 1.560", "H -1.307 1.172 1.691"], "held point 1": ["O 2.086 0.437 -1.406", "Ge 1.077 -1.025 -0.874", "Si -1.139 -0.415 -1.526", "H 1.347 -1.186 0.633", "F -1.543 -2.614 0.519", "O -1.168 -1.019 2.377", "O -0.545 1.664 2.075", "O 0.884 2.566 -0.189", "H 3.021 0.336 -1.169", "H 1.651 -2.238 -1.638", "H -1.935 0.143 -0.412", "H -0.982 0.661 -2.548", "H -1.836 -1.546 -2.179", "H -0.483 -1.419 2.931", "H -1.311 -1.683 1.601", "H -0.722 0.694 2.071", "H -0.058 1.868 1.249", "H 1.377 1.849 -0.660", "H 0.277 2.926 -0.853"], "intermediate 1": ["O 1.730 1.750 -0.677", "Ge 0.232 0.721 -1.383", "Si -1.408 1.175 0.288", "H 1.061 -0.570 -1.378", "F -1.372 -0.603 -2.091", "O -1.073 -2.657 -0.559", "O 2.011 0.448 1.653", "O 0.848 -2.120 1.443", "H 1.495 2.683 -0.558", "H 0.099 1.429 -2.744", "H -2.649 1.698 -0.344", "H -0.934 2.195 1.265", "H -1.757 -0.053 1.046", "H -1.230 -1.874 -1.165", "H -1.915 -2.792 -0.102", "H 1.946 1.003 0.825", "H 1.553 0.963 2.335", "H 1.177 -1.195 1.428", "H 0.188 -2.199 0.719"], "held point 2": ["O -1.002 -1.353 -0.554", "Ge 0.748 -1.228 -0.945", "Si 1.494 0.794 -2.005", "H -0.105 1.807 0.598", "F 0.873 -2.499 -2.233", "O 0.486 0.533 2.606", "O -2.107 1.105 -0.566", "O -1.189 -1.671 2.242", "H -1.475 -0.478 -0.630", "H 1.522 -1.871 0.217", "H 2.271 0.358 -3.196", "H 2.379 1.540 -1.085", "H 0.335 1.604 -2.437", "H 0.259 1.065 1.766", "H 1.417 0.285 2.489", "H -2.831 1.149 0.077", "H -1.283 1.448 -0.054", "H -1.202 -1.668 1.260", "H -0.589 -0.917 2.449"], "intermediate 2": ["O 2.072 0.616 0.130", "Ge 1.398 -0.513 1.330", "Si -0.377 -1.952 0.589", "H 0.531 1.087 -1.652", "F 0.610 0.602 2.551", "O -1.716 1.759 -0.888", "O 0.887 -1.113 -2.814", "O -2.011 1.372 1.843", "H 1.405 0.831 -0.624", "H 2.583 -1.068 2.133", "H -1.036 -2.487 1.806", "H -1.343 -1.191 -0.232", "H 0.224 -3.060 -0.190", "H -1.896 1.520 0.874", "H -0.792 1.491 -1.202", "H -1.792 2.695 -1.131", "H 0.743 -0.235 -2.351", "H -1.116 1.158 2.161", "H 1.626 -1.513 -2.332"], "saddle 1": ["O -1.018 1.955 -0.386", "Ge -1.543 1.030 1.010", "Si -1.280 -1.356 0.904", "H 0.490 0.984 -1.737", "F -0.382 1.521 2.357", "O 2.423 -0.120 -0.525", "O -0.710 -1.039 -2.767", "O 2.184 0.416 2.206", "H -0.200 1.410 -1.094", "H -2.869 1.598 1.557", "H 0.058 -1.705 0.377", "H -2.338 -1.914 0.026", "H -1.440 -1.896 2.277", "H 1.660 0.313 -0.994", "H 2.266 -1.070 -0.648", "H -0.612 -0.927 -3.724", "H -0.254 -0.250 -2.381", "H 2.264 0.229 1.243", "H 1.301 0.821 2.300"], "the products' complex": ["O -0.522 -1.089 -1.003", "Ge -0.954 -0.471 0.782", "Si 1.270 0.198 1.332", "H 1.497 -3.246 1.389", "F -1.454 0.316 2.579", "O 0.889 0.532 -2.567", "O -2.094 0.810 0.087", "O -0.580 2.624 -1.389", "H -1.157 2.033 -0.850", "H -1.674 -1.764 1.213", "H 2.263 -0.149 0.281", "H 1.691 -0.448 2.602", "H 1.294 1.671 1.529", "H 1.805 0.461 -2.258", "H 0.376 -0.115 -1.998", "H -2.487 1.275 0.844", "H -1.299 -1.456 -1.453", "H 0.013 1.991 -1.849", "H 1.124 -3.172 0.730"], "saddle 2": ["O -1.306 0.032 1.267", "Ge 0.381 -0.246 1.881", "Si 1.957 -1.148 0.332", "H 0.951 1.489 0.804", "F -0.134 -1.769 2.823", "O -0.821 1.945 -0.541", "O -0.896 0.344 -2.646", "O -1.748 -1.712 -0.908", "H -0.844 1.018 -1.903", "H 0.741 0.620 3.099", "H 3.269 -0.507 0.601", "H 1.514 -0.811 -1.042", "H 2.093 -2.622 0.464", "H -1.314 0.804 0.640", "H -1.003 2.896 -0.506", "H 0.239 1.743 0.213", "H 0.023 0.194 -2.910", "H -1.449 -1.071 -1.592", "H -1.653 -1.200 -0.075"]}, "notes_on_the_results": {"doubts": ["The highest point of the climb is held point 2, and no saddle, so the barrier is only a rough one."]}, "run_times": ["search by a learned potential (OrbMol-v2) plus a model of solvation, 2 runs (10 to 19 atoms): 170 to 1,376 s each on 16 vCPUs (AMD EPYC, Intel Xeon).", "convergence of saddles, with the descents to their ends, by B3LYP-D4 in C-PCM water, in PySCF, 5 runs (19 atoms): 203 to 692 s each on 8 vCPUs (AMD EPYC, Intel Xeon).", "relaxation of the lowest candidates by B3LYP-D4 in C-PCM water, in PySCF, 4 runs (19 atoms): 178 to 271 s each on 8 vCPUs (AMD EPYC).", "vibrations by B3LYP-D4 in C-PCM water, in PySCF, 8 runs (19 atoms): 245 to 388 s each on 16 vCPUs (AMD EPYC, Intel Xeon).", "def2-TZVPD single points in PySCF, in four functionals in SMD water, and in ωB97M-V also in C-PCM and a vacuum, 14 runs (2 to 19 atoms): 5 to 510 s each on 4 vCPUs (AMD EPYC, Intel Xeon).", "search by a learned potential (OrbMol-v2) plus a model of solvation, 4 runs (2 to 9 atoms): 11 to 30 s each on 4 vCPUs (AMD EPYC).", "relaxation of the lowest candidates by B3LYP-D4 in C-PCM water, in PySCF, 5 runs (2 to 10 atoms): 12 to 149 s each on 4 vCPUs (AMD EPYC, Intel Xeon).", "vibrations by B3LYP-D4 in C-PCM water, in PySCF, 5 runs (2 to 10 atoms): 4 to 108 s each on 4 vCPUs (AMD EPYC, Intel Xeon)."]}